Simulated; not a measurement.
{"formula": "Hf6MoIn5", "space_group": "Cmmm", "property": "plasma frequency and Fermi velocity", "method": {"name": "r²SCAN", "program": "The DFT code and BoltzTraP2 26.3.1", "known_error": "In our tests on 28 metals, its plasma frequencies missed the measured ones by 13% in the median and were mostly too high, most of all in the magnets Fe and FeSn, at 1.7 and 2.6 times the measured."}, "notes": ["BoltzTraP2 interpolated the bands from 2568 irreducible k-points. The sums over the Fermi surface are at 300 K, without spin–orbit coupling. The plasma frequency is Drude's, unscreened. All electrons are taken to have one mean free path λ, which isn't calculated. Correlations that make electrons heavier are left out."], "values": {"plasma_frequency_eV": 2.71, "rms_fermi_velocity_1e5_m_per_s": 3.13, "resistivity_times_mean_free_path_1e-16_ohm_m2": 22.5, "lowest_plasma_frequency_eV": 2.64, "highest_plasma_frequency_eV": 2.74, "resistivity_times_mean_free_path_along_best_axis_1e-16_ohm_m2": 21.4, "resistivity_times_mean_free_path_along_worst_axis_1e-16_ohm_m2": 23.4}, "structure": {"cell": {"a": 4.397, "b": 13.433, "c": 8.475}, "sites": [["Hf", "4k", 0, 0, 0.2297], ["Hf", "8n", 0, 0.3365, 0.2395], ["Mo", "2b", 0.5, 0, 0], ["In", "2c", 0.5, 0, 0.5], ["In", "4i", 0, 0.1633, 0], ["In", "4j", 0, 0.1663, 0.5]], "relaxed_in": "r²SCAN", "starting_structure": "a calculated one from the Alexandria database"}, "ground_state": {"method": "r²SCAN", "program": "dft", "energy_above_hull_meV_per_atom": 53, "magnetic_order": "none"}, "notes_on_the_results": {"notes": ["The plasma frequency is 2.74 eV along b, 2.74 along a and 2.64 along c, with a root mean square of 2.71. On their own k-mesh, these sums have 0.60 states per eV and atom at the Fermi level.", "The resistivity times λ is 21.4 × 10⁻¹⁶ Ω m² along b, 22.7 along a and 23.4 along c, with a harmonic mean of 22.5."]}, "run_times": {"this_property": ["r²SCAN single point with band energies, 10 runs (12 atoms, 225 k-points): from 16 s (bands at 66 k-points) to 3.0 min (bands at 1,284 k-points) on 16 vCPUs, summing to 9.3 min.", "BoltzTraP2, band interpolation and Boltzmann transport, 5 runs (12 atoms, 8 bands): from 3 s (66 irreducible k-points) to 39 s (2,568 irreducible k-points) on 4 vCPUs (AMD EPYC), summing to 56 s.", "Together these used 2.6 vCPU-hours."]}}